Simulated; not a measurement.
{"formula": "Li4SrP2", "space_group": "R-3m", "property": "point defect", "of": {"defect": "Li on Sr's site"}, "method": {"name": "HSE06 supercell at one k-point, with the atoms held where r²SCAN left them after a search in PBEsol, and corrected for its size", "program": "VASP 6.6.1, with our DFT code for the band gap and the permittivities, and pydefect 0.10.1 for the correction"}, "notes": ["Charges from +1 to −1 were calculated, in a supercell of 49 atoms whose images lie 10.2 Å apart. There, at one mean-value k-point, away from Γ, VASP relaxed ten defect structures with PBEsol, and then, with r²SCAN, the best at each charge that the defect held. A relaxation stops, often at its first step in the second functional, once it is predicted to gain under 4 meV more in the first or 8 meV in the second, and that gain is counted. One that runs out of steps may have up to 50 meV left. The size correction (after Kumagai and Oba) uses a static permittivity of 13.2 to 17.6 by axis.", "Only the nearest neighbours are listed, so longer bonds may be left out.", "A shallow level's depth isn't the hybrid's own, since the model takes its mass and permittivity from the study in r²SCAN.", "The remaining notes are on the crystal's structure and ground state.", "The gap in r²SCAN is typically 20 to 30% too narrow, by our tests."], "caution": "Some of these results are doubtful; see the notes after them.", "values": {"host_band_gap_eV": 1.65, "stable_charges": [0, -1], "transition_levels": [{"charges": "0/-1", "above_valence_band_eV": 0.04, "below_conduction_band_eV": 1.61, "kind": "shallow acceptor"}]}, "structure": {"cell": {"a": 4.284, "c": 23.526}, "sites": [["Li", "6c", 0, 0, 0.1377], ["Li", "6c", 0, 0, 0.4298], ["Sr", "3a", 0, 0, 0], ["P", "6c", 0, 0, 0.2458]], "relaxed_in": "r²SCAN", "starting_structure": "a calculated one from the Materials Project"}, "ground_state": {"method": "r²SCAN", "program": "our DFT code", "energy_above_hull_meV_per_atom": 0, "magnetic_order": "none"}, "notes_on_the_results": {"notes": ["VASP then ran HSE06 on two of the defect's structures and on the perfect cell, with the atoms held. Those are the states that were stable in r²SCAN or might become so, and the hybrid hasn't tested any other charge. The valence-band top is the perfect cell's highest level, moved by r²SCAN's step from its k-point to the true top, and the gap of 1.7 eV is HSE06's by our DFT code.", "As the Fermi level rises through the gap, the defect's charge goes from 0 to −1. (0/−1) is shallow: no deeper state of its hole was found, and a hydrogen-like model with a calculated band mass of 0.7 free-electron masses binds it by roughly 0.045 eV. No positive state was found to be stable in the gap.", "Counting from the valence-band top, the study from r²SCAN's energies, in the same gap, has (0/−1) shallow, about 0.045 eV from the valence-band top by a hydrogen-like model.", "At a charge of −1, it has 8 Li at 3.13 to 3.22 Å, 6 P at 3.22 to 3.27 Å and 6 Sr at 4.25 to 4.29 Å, where Sr had 6 P at 3.22 Å, 8 Li at 3.24 to 3.36 Å and 6 Sr at 4.28 Å.", "In HSE06 some of the charge is in a band at a charge of 0, so that state is left out.", "These further numbers aren't settled. A state at a charge of 0 isn't counted, since some of the charge is in a band. If it is counted, then by HSE06's own states, at 0 and −1, (0/−1) lies 0.04 eV above the valence-band top. The energy of so spread a hole depends on the cell. At its one k-point, the perfect crystal's highest filled level lies 0.28 eV below the valence-band top, and the hole gains up to 0.15 eV by exchange with itself."], "on_the_method": {"known_error": "This sort of defect wasn't checked systematically, but donors' levels deeper than 0.1 eV were 0.3 eV from measured ones on average, and anion vacancies' 0.5 eV."}}, "run_times": {"this_property": ["Our DFT code, r²SCAN single point (7 atoms, 81 k-points): 5 s on 4 vCPUs (AMD EPYC).", "Our DFT code, HSE06 single point with band energies (7 atoms, 196 k-points, bands at 1 k-point): 28 s on 16 vCPUs (Intel Xeon).", "Our DFT code, r²SCAN single point with band energies (7 atoms, 196 k-points, bands at 4 k-points): 3 s on 4 vCPUs (AMD EPYC).", "Our DFT code, r²SCAN DFPT Γ-point phonons, permittivity and Born charges with their ground state (7 atoms, 196 k-points, further k-points of its own for the field's response): 18 s on 16 vCPUs (AMD EPYC).", "pydefect, finite-size charge corrections, 11 runs: 2 to 4 s each on 4 vCPUs, summing to 25 s.", "Its runs, timed or not, include those on the perfect crystal, and the semilocal search for the defect's structures."]}}